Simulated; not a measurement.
{"step": "H2* → 2 H*", "covered_by": "Cl*, 14 in the cell, or 8.8 a nm²", "face": "MnP-type RhSi(011)", "about": "Part of a network of reactions for the thermal atomic layer deposition of RhSi on itself. The slab was cut from the crystal at rev-vdW-DF2's lattice (a = 5.570, b = 3.107, c = 6.393 Å), and is 7.0 Å thick, with its lowest 50% of atoms held and Si outermost. In rev-vdW-DF2 it had the lowest surface energy of 38 endings of 9 low-index faces that aren't polar, each in its smallest cell, at chemical potentials midway between those of the film's equilibria with its two neighbouring solids. In rev-vdW-DF2's tests of this slab with Cl, CO and an adatom, a finer k-mesh than the energies' moved an energy of adsorption by up to 0.02 eV (1.2%), and more held layers by 0.05 eV (3.8%), where the percentages are of those energies' mean size. The film is taken to be this form of the crystal, though it may grow in another, or be amorphous.", "method": "Plane-wave PAW DFT in our DFT code. rev-vdW-DF2 made the structures and vibrations, from starts that learned potentials proposed, and r²SCAN+rVV10, optB88-vdW and RPBE are single points on those structures. optB88-vdW is close kin to rev-vdW-DF2, so their agreement shows little. RPBE has no dispersion, so it binds large fragments too weakly, to the slab and to each other. A star marks what is adsorbed. Energies are electronic, with no zero-point energy unless they say so. PET-MAD ran with D3 dispersion. The slab is Rh48Si48, with its lowest 48 atoms held, in a cell of 1.58 nm² by 22.5 Å, with a dipole correction. Its k-mesh is 2×2 shifted for structures and 2×2 shifted for energies, which are extrapolated from a Gaussian smearing of 0.2 eV. Each energy had a search for lower electronic states. rev-vdW-DF2's also tested for a magnet, and the other methods have spin only where it found one. In a bond or a structure the slab's atoms are marked (s) and the layer's (l), and z is from the slab's highest atom under the layer alone. Atoms count as bonded within 1.22 times the sum of their covalent radii plus 0.1 Å, and hollows of different stacking aren't told apart. Wavenumbers are with the slab held still, so by the reduced mass the stretch of a bond to one of its atoms is too low, by up to about half where that atom is much the lighter. The layer is held still too, so the stretch of a heavy atom's bond to one of its light atoms can be several times too low. The layer's copies are spectators, and whatever the equation names is added to them. Every structure has that same count, which stay whole on the slab but are arranged anew, and its energy is taken against the layer alone, as its own search arranged it, which needn't be the lowest way. What is added can squeeze the spectators into the rest of a small cell, which can cost more than on a wide face at this coverage. Only a metal atom that is added, bare or in a complex, may bond to spectators, and not if one of its ligands is their like. Any other bond to one counts as another species, and so as another step. Whether such a layer would form, or last at a process's temperature, isn't tested here. Each reactant and product is at its lowest found, in a cell of its own with the whole layer. But H2* was sought by landing the free molecule, so a lower form may lie behind a barrier. A path may pass through such a form, and the values still count from the given one.", "the_layer_alone_in_rev-vdW-DF2": {"copies_by_their_bonds": {"Cl to 1 Si": 8, "Cl to 2 Rh": 6}}, "search": "The learned potential PET-MAD began 18 scans and 40 guesses with the bonds half made, tried tops in 112 further arrangements of the spectators, and refined the lowest. DFT tried 4 of its lowest paths, and a lower one may exist. Moves between sites, of the spectators too, are taken to be faster than the step.", "known_errors": ["Against 15 barriers of small molecules on Ru, Rh, Ir and NiAl, derived from measurements (three are those of functionals that match molecular beams, one of them RPBE), the mean absolute error was 0.41 eV (46% of the mean size) in rev-vdW-DF2, 0.50 (55%) in r²SCAN+rVV10, 0.35 (39%) in optB88-vdW and 0.16 (18%) in RPBE. On average rev-vdW-DF2 put the 7 from the gas 0.56 eV (77%) too low, the 5 splittings on the surface 0.29 eV (31%) too low and the 3 recombinations 0.28 eV (22%) too high. In rev-vdW-DF2, 29 differences between them of over 0.2 eV (0.87 on average) were 58% off, and 86% had the right sign. So rev-vdW-DF2 missed our pass mark (0.2 eV and 25%, with differences under 50% off and 85% right in sign). RPBE met it. Trends between faces are barely tested. No measured case had a halogen, a precursor or a large ligand, or was on Mo or a silicide.", "That check is of clean faces. Among spectators only two values were checked, water's binding among O on Ru and CO's barrier to burning among O on Rh (with 0.44 of a layer, against the measured 0.5), and the mean absolute error was 0.18 eV (20% of the mean size) in rev-vdW-DF2, 0.33 (37%) in r²SCAN+rVV10, 0.18 (21%) in optB88-vdW and 0.27 (30%) in RPBE. These are too few for a pass.", "A lower arrangement may exist. A fragment that is no step's reactant has seldom had such a start.", "Of 161 random states and tops on covered faces, a search twice as long from another seed found one lower by over 0.1 eV for 29 (18%), by 1.12 eV at most, and only a higher one for 25. It found one for 1 of the 2 that had none.", "In 14 random cases with no spin in the narrower cells, VASP's r²SCAN+rVV10 gave the saddles' heights over their two ends within 0.008 eV of this program's on average (1.0% of their mean size), and 0.04 eV at worst."], "outcome": "The top is a saddle that was converged on DFT's forces, with a negative curvature along its mode. DFT relaxations from its two sides gave the structures before and after it. Those could stop at 0.05 eV/Å, so either may be a shelf and no true minimum.", "top_above_the_reactants_eV": {"covered": {"rev-vdW-DF2": 0.07, "r²SCAN+rVV10": 0.01, "optB88-vdW": 0.16, "RPBE": 0.1, "range": "0.15 eV, of values near zero (0.15 eV without RPBE)"}, "clean": {"rev-vdW-DF2": 0.21, "r²SCAN+rVV10": 0.15, "optB88-vdW": 0.32, "RPBE": 0.39}}, "top_above_the_free_molecule_eV": {"covered": {"rev-vdW-DF2": -0.07, "r²SCAN+rVV10": -0.21, "optB88-vdW": 0.06, "RPBE": 0.29, "range": "0.50 eV, 317% of their mean size (0.27 eV without RPBE)", "signs": "differ"}, "clean": {"rev-vdW-DF2": 0.16, "r²SCAN+rVV10": 0.09, "optB88-vdW": 0.25, "RPBE": 0.4}}, "top_above_the_products_eV": {"covered": {"rev-vdW-DF2": 0.63, "r²SCAN+rVV10": 0.71, "optB88-vdW": 0.63, "RPBE": 0.59, "range": "0.12 eV, 19% of their mean size (0.08 eV without RPBE)"}, "clean": {"rev-vdW-DF2": 0.73, "r²SCAN+rVV10": 0.84, "optB88-vdW": 0.88, "RPBE": 0.84}}, "reaction_energy_eV": {"covered": {"rev-vdW-DF2": -0.56, "r²SCAN+rVV10": -0.7, "optB88-vdW": -0.47, "RPBE": -0.48, "range": "0.23 eV, 42% of their mean size (0.23 eV without RPBE)", "signs": "agree"}, "clean": {"rev-vdW-DF2": -0.52, "r²SCAN+rVV10": -0.69, "optB88-vdW": -0.55, "RPBE": -0.46}}, "rise_of_the_top_from_the_clean_face_eV": {"rev-vdW-DF2": -0.23, "r²SCAN+rVV10": -0.3, "optB88-vdW": -0.19, "RPBE": -0.1, "range": "0.20 eV, 98% of their mean size (0.11 eV without RPBE)", "signs": "agree"}, "entrance": "PET-MAD pressed the molecule through the layer onto the slab and lifted it off in several ways, and DFT relaxed only the highest point of the lowest one or two, with the height of its centre held and springs that keep its bonds from stretching far, which can raise it. A point whose layer then moved by over 0.8 Å is passed over, so the easiest way in may be lower. It lay 3.6 Å from the slab, and at -0.01 eV against the free molecule in rev-vdW-DF2. So no clear barrier over the gas was seen, but the potential may hide one further in.", "rates": {"about": "By transition-state theory, at kT/h over the highest in free energy of the top and the two sides, with no tunnelling, diffusion or count of equivalent paths. Where two fragments meet, a constant is per site, and is to be multiplied by both coverages. The adsorbate's atoms vibrate harmonically on a rigid slab, with imaginary modes and those under 50 cm⁻¹ raised to that, which understates the entropy of what is loosely bound. They leave out the layer's own vibrations and the entropy of its arrangements.", "°C": [200, 300, 400], "forward": {"rev-vdW-DF2_zero_point_change_to_the_top_eV": -0.09, "rev-vdW-DF2_prefactor_over_the_top_at_300_°C_per_s": "5.9e+12", "log10_rate_constant_per_s": {"rev-vdW-DF2": [12.9, 12.9, 12.9], "r²SCAN+rVV10": [13.0, 13.1, 13.1], "optB88-vdW": [12.0, 12.2, 12.3], "RPBE": [12.6, 12.6, 12.7], "range": [1.0, 0.9, 0.8], "range_without_RPBE": [1.0, 0.9, 0.8]}}, "backward": {"rev-vdW-DF2_zero_point_change_to_the_top_eV": -0.04, "rev-vdW-DF2_prefactor_over_the_top_at_300_°C_per_s": "5.5e+12", "log10_rate_constant_per_s": {"rev-vdW-DF2": [6.5, 7.6, 8.4], "r²SCAN+rVV10": [5.0, 6.5, 7.5], "optB88-vdW": [6.5, 7.6, 8.4], "RPBE": [6.9, 7.9, 8.7], "range": [1.9, 1.4, 1.2], "range_without_RPBE": [1.5, 1.1, 0.9]}}, "from_the_gas": {"about": "Of an ideal gas that is trapped at every collision, and then either leaves or takes this step, on 15 sites a nm². It assumes a free way to where the path begins, which may be a ready hole in the layer, so the real chance may be orders of magnitude lower.", "collisions_per_site_and_s_at_10_Pa": [57000.0, 52000.0, 48000.0], "log10_chance_per_collision_if_the_way_in_is_free": {"rev-vdW-DF2": [-1.1, -1.2, -1.2], "r²SCAN+rVV10": [-0.4, -0.5, -0.5], "optB88-vdW": [-2.5, -2.4, -2.2], "RPBE": [-4.9, -4.4, -4.0], "range": [4.5, 3.9, 3.5], "range_without_RPBE": [2.1, 1.9, 1.7]}}}, "in_rev-vdW-DF2": {"apart": {"H2*": "H to 1 Rh (×2)", "H*": "H to 1 Rh"}, "along_the_path": {"before": {"eV_against_the_top_on_the_structures_mesh": -0.01, "parting_H1–H2_Å": 0.96, "bonded": "H to 1 Rh (×2)"}, "top": {"eV_against_the_top_on_the_structures_mesh": 0.0, "parting_H1–H2_Å": 1.2, "bonded": "H to 2 Rh; H to 1 Rh"}, "after": {"eV_against_the_top_on_the_structures_mesh": -0.01, "parting_H1–H2_Å": 1.46, "bonded": "H to 2 Rh; H to 1 Rh"}}, "at_the_top": {"bonds_to_the_slab_Å": {"H1–Rh(s)": [1.74, 1.9], "H2–Rh(s)": [1.61]}, "bader_charge_e": 0.03, "bader_charges_e": {"H1": -0.0, "H2": 0.03}, "work_function_eV": {"the_layer_alone": 6.07, "with_it": 6.0}, "wavenumbers_cm-1": "427i 392 507 675 1350 1951", "to_the_nearest_spectators_Å": ["H2–Cl(l) 2.82", "H2–Cl(l) 2.91", "H1–Cl(l) 3.31"], "structure_Å": "H1 0.00 0.00 0.20; H2 -0.84 0.73 0.64; Rh(s) -1.07 0.73 -0.95; Rh(s) 0.97 -1.23 -0.87; Cl(l) -3.02 -0.40 2.03; Cl(l) -1.81 3.10 2.02; Cl(l) 1.89 2.59 1.03"}}, "notes": ["H2* is bound differently on the clean face (no bond to the slab), so the two faces' values are of unlike states.", "In RPBE the reactant lies above the free molecule at this structure, so barriers and rates from that state mean little there."], "run_times": ["a search for a fragment's layers with the learned potential PET-MAD (116 atoms): 2,883 s on 16 vCPUs (AMD EPYC).", "anneals by molecular dynamics, and relaxations with a learned potential, and not DFT (110 atoms): 41 s on one shared H100.", "relaxations with a learned potential, and not DFT (110 atoms): 1 s on one shared H100.", "rev-vdW-DF2 relaxation of a slab in our DFT code, 4 runs (110 atoms): 100 to 126 s each on 16 vCPUs (AMD EPYC).", "rev-vdW-DF2 single point on a slab in our DFT code, with a search for lower electronic states, 3 runs (110 to 112 atoms): 50 to 550 s each on 16 vCPUs (AMD EPYC, Intel Xeon).", "a search for a fragment's poses with the learned potential PET-MAD (98 atoms): 205 s on 16 vCPUs (AMD EPYC).", "a search for a step's saddles with the learned potential PET-MAD, 2 runs (98 to 112 atoms): 1,225 to 1,794 s each on 16 vCPUs (AMD EPYC).", "a search for a fragment's poses among spectators with the learned potential PET-MAD (112 atoms): 855 s on 16 vCPUs (AMD EPYC).", "rev-vdW-DF2 search for a saddle and its ends in our DFT code, with the learned potential PET-MAD choosing the steps (112 atoms): 828 s on 16 vCPUs (AMD EPYC).", "r²SCAN+rVV10 single point on a slab in our DFT code, with a search for lower electronic states, 2 runs (110 to 112 atoms): 178 to 381 s each on 16 vCPUs (AMD EPYC, Intel Xeon).", "optB88-vdW single point on a slab in our DFT code, with a search for lower electronic states, 2 runs (110 to 112 atoms): 42 to 65 s each on 16 vCPUs (AMD EPYC).", "RPBE single point on a slab in our DFT code, with a search for lower electronic states, 2 runs (110 to 112 atoms): 32 to 38 s each on 16 vCPUs (AMD EPYC).", "rev-vdW-DF2 force constants of an adsorbate by finite differences in our DFT code (112 atoms): 404 s on 16 vCPUs (Intel Xeon)."]}